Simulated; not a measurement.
{"formula": "PtO2", "space_group": "R-3m", "property": "effective masses", "method": {"name": "r²SCAN+rVV10 without spin–orbit coupling or phonons, as the bare bands' conductivity masses, averaged over each edge's carriers at 300 K", "program": "The DFT code and BoltzTraP2 26.3.1"}, "notes": ["A carrier's mass is the harmonic mean over directions.", "The distance to the next band is the least at one k-point, among the states within 0.1 eV of the edge.", "Spin–orbit coupling on its heavy atoms can change the masses markedly.", "Coordinates of k are in the reciprocal axes of the conventional cell.", "The remaining notes are on the crystal's structure and ground state.", "In our tests on compounds of Rh, Ir, Pd, Pt or Au with oxygen or a halogen, the gap in r²SCAN+rVV10 was typically 30 to 50% narrower than HSE06's, which may itself be too wide."], "caution": "Some of these results are doubtful; see the notes after them.", "structure": {"cell": {"a": 3.116, "c": 12.64}, "sites": [["Pt", "3a", 0, 0, 0], ["O", "6c", 0, 0, 0.2592]], "relaxed_in": "r²SCAN+rVV10", "starting_structure": "a calculated one from the Alexandria database"}, "values": {"electron_mass_mₑ": 0.96, "electron_masses_by_direction_mₑ": {"in the ab plane": 0.89, "along c": 1.2}, "electron_density_of_states_mass_mₑ": 3.3, "effective_density_of_conduction_states_at_300_K_per_cm3": 1.5e+20, "conduction_bottom_at": "near k = (0.33, 0, 0.99)", "distance_to_the_next_conduction_band_eV": 1.4, "hole_mass_mₑ": 3.2, "hole_masses_by_direction_mₑ": {"in the ab plane": 4.4, "along c": 2.1}, "hole_density_of_states_mass_mₑ": 6.9, "effective_density_of_valence_states_at_300_K_per_cm3": 4.6e+20, "valence_top_at": "near k = (0.09, 0, 0.01)", "distance_to_the_next_valence_band_eV": 1.17}, "ground_state": {"method": "r²SCAN+rVV10", "program": "dft", "energy_above_hull_meV_per_atom": 78, "magnetic_order": "none"}, "notes_on_the_results": {"notes": ["The conduction band comes within 0.02 eV of its bottom at a point near k = (0.33, 0, 1) too.", "The valence band comes within 0.02 eV of its top at a point near k = (0.08, 0.03, 0.02) too.", "The gap of these bands, 1.59 eV, is well under HSE06's with spin–orbit coupling, 3.03, so their edges may be other states than the real ones, or have other shapes.", "The remaining notes are on the crystal's structure and ground state.", "The crystal's relaxation began in space group P-1 with 3 atoms in the primitive cell, and ended within 0.03 Å of the higher symmetry of space group R-3m.", "The crystal lies 78 meV per atom above another structure of this formula, a measured one (COD 1530633) in space group Pnnm."], "on_the_method": {"known_error": "We have no test on bands as narrow as its holes', whose masses depend strongly on the functional, and whose real carriers often hop as small polarons."}}, "run_times": {"this_property": ["r²SCAN+rVV10 single point with band energies, 5 runs (3 atoms, 256 k-points): from 4 s (bands at 2 k-points) to 12 s (bands at 297 k-points) on 4 vCPUs (Intel Xeon), summing to 39 s.", "BoltzTraP2, band interpolation and Boltzmann transport (3 atoms, 2 bands, 670 irreducible k-points): 7 s on 4 vCPUs (AMD EPYC).", "Together these used 3.1 vCPU-minutes."]}}